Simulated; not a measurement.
{"formula": "HoP5O14", "space_group": "C2/c", "property": "refractive index and optical absorption", "method": {"name": "r²SCAN by independent particles, moved to HSE06's gap, without excitons, local fields, phonons or spin–orbit coupling", "program": "our DFT code", "known_error": "We have no test with 4f electrons held in the core, and in our tests on 54 other crystals with direct gaps over 1.2 eV, it missed the refractive index measured below the gap by 3% on average."}, "notes": ["The 4f electrons of Ho are held in the core, so every transition from or to them is missing, and the real crystal can absorb light below these onsets.", "The onsets share the error of HSE06's gap. In our tests on 19 crystals other than halides to which it gave over 6 eV, HSE06 missed the measured gap, mostly an edge of absorption, by 0.65 eV on average, and was usually too narrow.", "The remaining notes are on the crystal's structure and ground state.", "Ho is calculated as trivalent, with its 4f electrons held in the core, so their moment and levels are left out. Its PAW file is pslibrary's, regenerated with an added f projector that was set by agreement with VASP.", "The gap in r²SCAN is usually too narrow, but the 4f levels that are left out, above all Pr's and Tb's, can really lie inside a wide gap, and make the real one narrower still."], "structure": {"cell": {"a": 12.886, "b": 12.769, "c": 12.414, "beta": 91.38}, "sites": [["Ho", "4e", 0, 0.0198, 0.25], ["Ho", "4e", 0, 0.4686, 0.25], ["P", "8f", 0.0242, 0.3495, 0.5335], ["P", "8f", 0.1458, 0.0337, 0.9993], ["P", "8f", 0.149, 0.1686, 0.6031], ["P", "8f", 0.1766, 0.2482, 0.2601], ["P", "8f", 0.1824, 0.3638, 0.8908], ["O", "8f", 0.0245, 0.3994, 0.4268], ["O", "8f", 0.0601, 0.4038, 0.6332], ["O", "8f", 0.0771, 0.0652, 0.0877], ["O", "8f", 0.0861, 0.2402, 0.5223], ["O", "8f", 0.0897, 0.1285, 0.6931], ["O", "8f", 0.0916, 0.3023, 0.944], ["O", "8f", 0.112, 0.0378, 0.8857], ["O", "8f", 0.1147, 0.1547, 0.2845], ["O", "8f", 0.1276, 0.349, 0.2316], ["O", "8f", 0.1527, 0.4521, 0.8216], ["O", "8f", 0.1936, 0.0826, 0.5266], ["O", "8f", 0.2429, 0.2735, 0.8355], ["O", "8f", 0.2448, 0.2374, 0.6363], ["O", "8f", 0.2493, 0.3973, 0.9926]], "relaxed_in": "r²SCAN", "starting_structure": "a measured one from the Crystallography Open Database"}, "values": {"refractive_index_at_long_wavelengths": 1.6, "electronic_permittivity": 2.55, "refractive_index_at_589_nm": 1.61, "refractive_index_at_589_nm_by_polarisation": {"perpendicular to the bc plane": 1.59, "along b": 1.61, "along c": 1.62}, "birefringence_at_long_wavelengths": 0.028, "birefringence_at_589_nm": 0.029, "abbe_number": 82, "onset_of_direct_absorption_at_1_per_μm_eV": 8.43, "onset_above_band_gap_eV": 0.94, "onset_of_direct_absorption_at_10_per_μm_eV": 8.88, "direct_absorption_at_589_nm_per_μm": 0, "efficiency_of_an_ideal_solar_cell_0.5_μm_thick_by_direct_absorption_percent": 0.0}, "ground_state": {"method": "r²SCAN", "program": "our DFT code", "energy_above_hull_meV_per_atom": 0, "magnetic_order_without_4f_moments": "none"}, "notes_on_the_results": {"notes": ["Every transition is moved up by 1.21 eV, which makes the least direct gap 7.56 eV, as in HSE06. The band gap in HSE06 is 7.49 eV, and without phonons nothing is absorbed between the two.", "The transition across r²SCAN's least direct gap, at Γ, is forbidden or nearly so: its Kane energy 2|p|²/m is under 0.01 eV. The first transition at that point whose mean Kane energy is 1 eV or more lies 1.22 eV higher.", "Direct absorption that is under 1 per μm, but can still matter in a thick piece, begins at the least direct gap of 7.56 eV.", "Some polarisation reaches 1 per μm at 8.36 eV, and at 8.52 eV all of them do, a spread of 0.16 eV. The first polarisation lies at 14° from c and the last at 28° from a, 75° apart.", "Up to 15 eV, the mean ε₂, smoothed by 0.1 eV, has a peak of 3.2 at 11.2 eV."]}, "run_times": {"this_property": ["Our DFT code, HSE06 single point with band energies (80 atoms, 9 k-points, bands at 5 k-points): 9.8 min on 32 vCPUs (Intel Xeon).", "Our DFT code, r²SCAN single point with independent-particle optics (80 atoms, 18 k-points, 499 bands, k·p interpolation between the k-points): 1.8 min on 16 vCPUs (AMD EPYC).", "Our DFT code, r²SCAN single point with independent-particle optics (80 atoms, 18 k-points, 1 k-point for the optics, 176 empty bands): 64 s on 16 vCPUs (AMD EPYC).", "Together these used 6.0 vCPU-hours."]}}